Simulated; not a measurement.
{"formula": "Mg2BrCl3", "space_group": "R-3m", "property": "point defect", "of": {"defect": "interstitial Br"}, "method": {"name": "HSE06 supercell at one k-point, with the atoms held where r²SCAN+rVV10 left them after a search in PBEsol, and corrected for its size", "program": "VASP 6.6.1, with our DFT code for the band gap and the permittivities, and pydefect 0.10.1 for the correction"}, "notes": ["Charges from +3 to −1 were calculated, in a supercell of 48 atoms whose images lie 10.4 Å apart. There, at one mean-value k-point, away from Γ, VASP relaxed 23 defect structures with PBEsol, and then, with r²SCAN+rVV10, the best at each charge that the defect held. A relaxation stops, often at its first step in the second functional, once it is predicted to gain under 4 meV more in the first or 8 meV in the second, and that gain is counted. One that runs out of steps may have up to 50 meV left. The size correction (after Kumagai and Oba) uses a static permittivity of 3.5 to 6.3 by axis.", "Each charge's spin was chosen at a k-point that splits degenerate levels, and in PBEsol unless another came close there, so a higher one may be the true one. Only its likeliest places were calculated, so a lower one may have been missed. Only the nearest neighbours are listed, so longer bonds may be left out.", "The remaining notes are on the crystal's structure and ground state.", "The gap of a halide in r²SCAN+rVV10 is typically 25 to 35% too narrow, by our tests."], "caution": "Some of these results are doubtful; see the notes after them.", "structure": {"cell": {"a": 7.346, "c": 18.01}, "sites": [["Mg", "3a", 0, 0, 0], ["Mg", "9e", 0.5, 0, 0], ["Br", "6c", 0, 0, 0.2459], ["Cl", "18h", 0.1657, 0.8343, 0.5921]], "relaxed_in": "r²SCAN+rVV10", "starting_structure": "a calculated one from the Alexandria database"}, "values": {"host_band_gap_eV": 6.52, "stable_charges": [1, 0, -1], "transition_levels": [{"charges": "+1/0", "above_valence_band_eV": 2.51, "below_conduction_band_eV": 4.01}, {"charges": "0/-1", "above_valence_band_eV": 2.9, "below_conduction_band_eV": 3.62}]}, "ground_state": {"method": "r²SCAN+rVV10", "program": "our DFT code", "energy_above_hull_meV_per_atom": 5, "magnetic_order": "none"}, "notes_on_the_results": {"notes": ["VASP then ran HSE06 on three of the defect's structures and on the perfect cell, with the atoms held. Those are the states that were stable in r²SCAN or might become so, and the hybrid hasn't tested any other charge. The valence-band top is the perfect cell's highest level, moved by r²SCAN's step from its k-point to the true top, and the gap of 6.5 eV is HSE06's by our DFT code.", "As the Fermi level rises through the gap, the defect's charge goes from +1 to 0, then −1. (+1/0) lies 2.51 eV above the valence-band top and 4.01 eV below the conduction-band bottom. (0/−1) lies 2.90 eV above the valence-band top and 3.62 eV below the conduction-band bottom.", "Counting from the valence-band top, the study from r²SCAN+rVV10's energies, in the same gap, has (+1/0) at 2.46 eV; (0/−1) at 2.96 eV.", "At a charge of −1, it has 3 Mg at 2.66 to 2.72 Å and 6 Cl at 2.87 to 3.19 Å. At a charge of 0, with one unpaired electron and 84% of the atoms' spin on one Br and one Cl, it has 1 Mg at 2.53 Å and 3 Cl at 2.58 to 3.06 Å, and one Cl atom has moved 1.0 Å away from it. At a charge of +1, it has 1 Cl at 2.34 Å and 1 Br at 2.44 Å.", "HSE06 often makes so wide a gap too narrow, by a few tenths of an eV or, in the widest, by over 2 eV, so levels may lie further from one edge or both than is given, and one just inside the true gap may be missed."], "on_the_method": {"known_error": "This sort of defect wasn't checked systematically, but donors' levels deeper than 0.1 eV were 0.3 eV from measured ones on average, and anion vacancies' 0.5 eV."}}, "run_times": {"this_property": ["Our DFT code, r²SCAN single point, 2 runs (12 atoms): 6 s (3×3×3 k-mesh) and 7 s (5×5×5 k-mesh) on 4 vCPUs.", "Our DFT code, r²SCAN single point with band energies, 3 runs (12 atoms): from 6 s (3×3×3 k-mesh, bands at 3 k-points) to 8 s (4×4×4 k-mesh, bands at 4 k-points) on 4 vCPUs, summing to 22 s.", "Our DFT code, HSE06 single point (12 atoms, 25 k-points): 17 s on 16 vCPUs (Intel Xeon).", "Our DFT code, r²SCAN DFPT Γ-point phonons, permittivity and Born charges with their ground state (12 atoms, 3×3×3 k-mesh, further k-points of its own for the field's response): 21 s on 16 vCPUs (Intel Xeon).", "pydefect, finite-size charge corrections, 28 runs: 1 to 3 s each on 4 vCPUs, summing to 61 s.", "Its runs, timed or not, include those on the perfect crystal, and the semilocal search for the defect's structures."]}}